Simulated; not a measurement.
{"formula": "Na5Y4Si4O16F", "space_group": "I-4", "property": "orbital make-up of the electronic states", "method": {"name": "r²SCAN, with Löwdin's projections of the states", "program": "our DFT code", "known_error": "In our tests on 61 crystals, our DFT code and VASP agreed within 0.05 eV on a centre and 1 point on a share nine times in ten, but another choice of orbitals often changes a share by 10 to 60% of itself, and typically moves a centre by 0.1 eV, or by 0.3 for an early metal's d and 0.7 for a metal's p."}, "notes": ["Our DFT code projects the states on free atoms' orbitals, made orthogonal by Löwdin's method, and our own script averages over energy, so counts and shares are approximate.", "A shell's centre is the mean energy of the middle 80% of its filled states, over all its element's atoms, and its marks are the means around their 10% and 90% points. Its count includes its share of the bonds, so a formally empty shell has one too.", "What a shell has below the lowest energy that is counted, as in the 2s bands of N, O and F, is left out, so its count can be short.", "Energies are from the valence-band top, and states are counted down to −12 eV. A shell may have gaps between its marks, so its centre is a mean and needn't be a level. Weight in a distant band can pull a mark far out, and the centre too.", "The shares of the highest filled and the lowest empty state are means over any states that are degenerate with them. Those within 0.3 eV can differ, since a flatter band nearby can outweigh that state.", "The d shell of Y is wide enough to take in part of the neighbours' states, so its weight in the filled states can be too high.", "The remaining notes are on the crystal's structure and ground state.", "The gap in r²SCAN is typically 20 to 30% too narrow, by our tests."], "caution": "Some of these results are doubtful; see the notes after them.", "values": {"filled_shells": {"Y 4d": {"electrons_per_atom": 1.1, "centre_eV": -2.69, "lower_mark_eV": -4.7, "upper_mark_eV": -0.8}, "Si 3p": {"electrons_per_atom": 0.9, "centre_eV": -3.56, "lower_mark_eV": -4.3, "upper_mark_eV": -2.3}, "O 2p": {"electrons_per_atom": 5.1, "centre_eV": -1.95, "lower_mark_eV": -4.4, "upper_mark_eV": -0.4}, "F 2p": {"electrons_per_atom": 5.6, "centre_eV": -3.26, "lower_mark_eV": -4.4, "upper_mark_eV": -1.6}}, "shares_within_0.3_eV_of_the_valence_band_top_percent": {"O 2p": 96, "Y 4d": 1, "the rest": 2}, "shares_within_0.3_eV_of_the_conduction_band_bottom_percent": {"Y 4d": 11, "O 2p": 3, "Si 3p": 1, "the rest": 85}, "shares_of_the_highest_filled_state_percent": {"O 2p": 96, "Y 4d": 2, "the rest": 1}, "shares_of_the_lowest_empty_state_percent": {"Y 4d": 8, "O 2p": 1, "the rest": 90}}, "structure": {"cell": {"a": 11.556, "c": 5.401}, "sites": [["Na", "2a", 0, 0, 0], ["Na", "8g", 0.0891, 0.3946, 0.489], ["Y", "8g", 0.1154, 0.8177, 0.476], ["Si", "8g", 0.1037, 0.2471, 0.9887], ["O", "8g", 0.0338, 0.2076, 0.741], ["O", "8g", 0.0486, 0.1853, 0.2316], ["O", "8g", 0.1093, 0.3873, 0.0183], ["O", "8g", 0.2036, 0.7638, 0.0667], ["F", "2b", 0, 0, 0.5]], "relaxed_in": "r²SCAN", "starting_structure": "a calculated one from the Materials Project"}, "ground_state": {"method": "r²SCAN", "program": "our DFT code", "energy_above_hull_meV_per_atom": 3, "magnetic_order": "none"}, "notes_on_the_results": {"notes": ["The rest of the states lies in shells that aren't named, such as most elements' outer s, or in no orbital, as between the atoms. At the conduction-band bottom it is so large that the named shells are a poor description. Most metals' empty p shells aren't projected on, so their neighbours' counts and shares take in part of that weight."]}, "run_times": {"this_property": ["Our DFT code, r²SCAN single point with density of states (30 atoms, 5×5×5 k-mesh, 12×12×12 k-mesh for the density of states): 2.4 min on 16 vCPUs (AMD EPYC)."]}}